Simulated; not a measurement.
{"formula": "Rb2CePuSe4", "space_group": "P2/m", "property": "band gap", "method": {"name": "HSE06, without phonons or spin–orbit coupling", "program": "dft", "known_error": "We have no test on such magnets, and in our tests on four magnetic dioxides of actinides HSE06 missed the measured gap by 0.3 eV on average."}, "notes": ["The least direct gap is taken within one spin.", "HSE06 with spin–orbit coupling isn't set up here for magnets.", "Spin–orbit coupling, which is left out, splits a partly filled f shell, and may change this gap markedly.", "Coordinates of k are in the reciprocal axes of the conventional cell.", "The remaining notes are on the crystal's structure and ground state.", "r²SCAN leaves the 4f electron of trivalent Ce at the Fermi level, which can make an insulator a metal. A partly filled 4f shell has several states in r²SCAN, and a calculation can end in one that is up to 0.1 eV per atom above the lowest.", "A partly filled 5f shell has several states in r²SCAN, and a calculation can end in one that is up to 0.1 eV per atom above the lowest, with another gap and another ranking of the magnetic orders.", "r²SCAN puts the filled 5f levels of plutonium too high and the empty ones too low, so the real gap may be much wider than r²SCAN's.", "r²SCAN+rVV10 can choose the wrong magnetic order, or give one to a crystal that really has none."], "caution": "The crystal's structure or ground state is in some doubt; see the notes after the results.", "structure": {"cell": {"a": 7.565, "b": 4.348, "c": 8.256, "beta": 107.78}, "sites": [["Rb", "1a", 0, 0, 0], ["Rb", "1e", 0.5, 0.5, 0], ["Ce", "1f", 0, 0.5, 0.5], ["Pu", "1g", 0.5, 0, 0.5], ["Se", "2m", 0.2373, 0, 0.7025], ["Se", "2n", 0.2701, 0.5, 0.3003]], "relaxed_in": "r²SCAN+rVV10", "starting_structure": "a calculated one from the Alexandria database"}, "values": {"band_gap_eV": 2.22, "gap_type": "indirect, but nearly direct", "valence_top_at": "Γ", "conduction_bottom_at": "zone-boundary point k = (0.5, 0.5, −0.5)", "least_direct_gap_eV": 2.24, "least_direct_gap_at": "Γ", "band_gap_with_spin_orbit_eV": null}, "ground_state": {"method": "r²SCAN+rVV10", "program": "dft", "energy_above_hull_meV_per_atom": 0, "band_gap_eV": 0.35, "band_gap_with_spin_orbit_eV": null, "magnetic_order": "ferromagnetic", "kind_of_order_is_decided_in_this_method": false}, "notes_on_the_results": {"notes": ["Both edges belong to the majority spin.", "HSE06 was started in more than one way, since it can stay in whichever state of an open shell it begins with.", "The run that is given began from a filling of the orbitals that a search in PBEsol+U had found, with a U on the d or f orbitals in its semilocal first stage alone.", "It ends 4.8 meV per atom below the state that HSE06 reaches from r²SCAN+rVV10's moments alone, on the same structure.", "The remaining notes are on the crystal's structure and ground state.", "The ground state's moments on plutonium are the spins alone, without the orbital moments that spin–orbit coupling brings. The real moments on plutonium, and their order, may be quite different, or they may vanish.", "The magnetic order is undecided, since the states that were compared may fill their orbitals differently.", "The electrons can settle in several states here, whose bands differ. The runs for r²SCAN+rVV10's bands were checked against the state that gives the energy, by their energy and their gap on its k-mesh.", "A further r²SCAN+rVV10 start on the same structure and k-points, with the DFT code's light search for a lower state, ended at the same energy. That search tries few states, and is no full test of this one's stability, so there may be a lower one, with other bands.", "The r²SCAN+rVV10 runs with spin–orbit coupling give no gap here, since they weren't set up from these bands."]}, "run_times": {"this_property": ["HSE06 single point with band energies, 2 runs (8 atoms, 45 k-points, bands at 8 k-points, spin-polarised): 7.5 to 23 min each on 16 vCPUs (Intel Xeon).", "PBEsol+U single point, 2 runs (8 atoms, 12 k-points, spin-polarised): 19 to 55 s each on 4 vCPUs (Intel Xeon).", "PBEsol+U search for the lowest filling of the orbitals (8 atoms, 12 k-points, spin-polarised, light settings): 95 s on 4 vCPUs (Intel Xeon).", "Together these used 8.3 vCPU-hours."]}}